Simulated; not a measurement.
{"formula": "MoSi2", "space_group": "I4/mmm", "property": "relaxed structure and ground state", "method": {"name": "r²SCAN", "program": "ABINIT 10.8.3", "in_general": "The crystal is relaxed with density functional theory in ABINIT, a plane-wave PAW code, using r²SCAN, a meta-GGA functional, with spin. DFT starts from a learned potential's guess (PET-MAD or PET-OMat) where that lies near the starting structure, and from the starting structure too where the guess goes far. A few collinear magnetic orders are tried wherever a moment survives, and the relaxation keeps the starting symmetry unless such an order lowers it. All this is at 0 K, for perfectly ordered crystals, without zero-point energy, spin–orbit coupling, a Hubbard U or long-range dispersion forces. ABINIT's PAW files are the JTH set, which was made with PBE."}, "structure": {"cell": {"a": 3.204, "c": 7.822}, "sites": [["Mo", "2a", 0, 0, 0], ["Si", "4e", 0, 0, 0.3353]], "relaxed_in": "r²SCAN", "starting_structure": "a measured one from the Crystallography Open Database", "before_relaxation": {"space_group": "I4/mmm", "cell": {"a": 3.2, "c": 7.861}, "sites": [["Mo", "2a", 0, 0, 0], ["Si", "4e", 0, 0, 0.333]]}}, "values": {"volume_Å3_per_atom": 13.38, "density_g_per_cm3": 6.29, "formation_energy_eV_per_atom": -0.466, "band_gap_eV": 0.0, "magnetic_order": "none"}, "measured": ["Measured at an unlisted temperature: a = 3.200 Å and c = 7.861 Å (Zeitschrift für Physikalische Chemie (Leipzig) 128, 39, 1927; COD 1010282). Cells that old were often given in kX units, and so may be 0.2% too short. The relaxed volume is 0.2% smaller. In the measured cell, the relaxed fractional coordinates put every atom within 0.02 Å of its measured place."], "notes_on_the_results": {"notes": ["Relaxed MoSi₂: space group I4/mmm, 3 atoms in the primitive cell, 13.38 Å³ per atom, 6.29 g/cm³", "Neighbours: Mo has 10 Si (8 at 2.61 and 2 at 2.62 Å) and 4 Mo at 3.20 Å. Si has 5 Si (1 at 2.58 and 4 at 2.63 Å) and 5 Mo (4 at 2.61 and 1 at 2.62 Å).", "Formation energy: −0.466 eV per atom, from bcc Mo (space group Im-3m) and Si (space group Fd-3m).", "Magnetism: no moments. No lower state came from starting with parallel spins.", "Band gap (r²SCAN): none, so it is a metal. Its electrons could fill whole bands, but these overlap the next by at least 1.00 eV. The density of states at the Fermi level, averaged over about 0.1 eV, is 0.07 per eV per atom."]}, "run_times": {"this_calculation": ["ABINIT, r²SCAN single point, 3 runs (3 atoms, light settings): from 41 s (576 k-points) to 1.8 min (576 k-points, spin-polarised) on 16 vCPUs (AMD EPYC), summing to 3.5 min.", "The learned potential PET-OMat, finite-difference Hessian to precondition DFT's relaxation, 2 runs (3 atoms): 12 to 14 s each on 4 vCPUs (Intel Xeon).", "ABINIT, r²SCAN relaxation, 2 runs (3 atoms, 2 steps): 71 s (512 k-points) and 3.2 min (3,087 k-points) on 16 vCPUs (AMD EPYC).", "ABINIT, r²SCAN single point with band energies (3 atoms, 1,125 k-points, bands at 284 k-points): 94 s on 16 vCPUs (AMD EPYC).", "Together these used 2.5 vCPU-hours."]}}